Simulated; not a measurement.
{"series": "Interstitial N at the Frank partial of interstitial type in diamond-cubic elements", "what_changes": "the host", "about": "These values are gathered from the members' own records, and the series may have further members that aren't given here. A pair of members is compared in the methods that have both. The methods disagree on it if two put it in opposite orders, each by more than any stated margin, and it's otherwise too close to tell if one is within that margin. Signs are counted likewise. A percentage is null where the mean size is within the margin. Agreement between methods doesn't show that they're right.", "quantities": [{"quantity": "the binding energy at the best place found, with the Fermi level at mid-gap unless a note says otherwise, in eV (positive for attraction)", "methods_and_checks": ["Plane-wave PAW DFT, on periodic arrays of dislocations 1 to 4 nm apart. r²SCAN relaxed the structures, and the other methods are single points. This kind of calculation missed its small check against measurements. In Si, r²SCAN binds neutral O 44% and neutral B 90% more strongly than measured, and neutral Au 53% more weakly, though measurements average over sites. A weaker check of sites, mostly against images of nitride alloys, passed with 9 of 10: in eight cases in GaN, AlN and diamond (four from one experiment) r²SCAN puts the solute on the observed side of the core, as its size alone would, and in GaN it picks the dislocation that gathers more Al, but not the one that gathers more Mg. Binding energies in other hosts, and the charge levels, are unchecked."], "members": [{"member": "diamond", "r²SCAN": 6.62, "HSE06": 6.56, "dielectric-dependent r²SCAN hybrid": 6.68}, {"member": "Si", "r²SCAN": 2.34, "HSE06": 2.36, "dielectric-dependent r²SCAN hybrid": 2.38}], "agreement": {"margin": 0.03, "all methods": {"on_each_member's_sign": {"agree": 2, "disagree": 0}, "on_each_pair's_order": {"agree": 1, "disagree": 0}}, "HSE06 against r²SCAN": {"on_each_member's_sign": {"agree": 2, "disagree": 0}, "on_each_pair's_order": {"agree": 1, "disagree": 0}, "mean_difference": -0.02, "mean_absolute_difference_as_percent_of_the_mean_size": 0.9, "mean_absolute_difference_in_changes_between_members_as_percent_of_their_mean_size": 1.9}, "dielectric-dependent r²SCAN hybrid against r²SCAN": {"on_each_member's_sign": {"agree": 2, "disagree": 0}, "on_each_pair's_order": {"agree": 1, "disagree": 0}, "mean_difference": 0.05, "mean_absolute_difference_as_percent_of_the_mean_size": 1.1, "mean_absolute_difference_in_changes_between_members_as_percent_of_their_mean_size": 0.5}}}]}